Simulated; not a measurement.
{"formula": "AgPuI4", "space_group": "P2/m", "property": "band gap", "method": {"name": "HSE06, without phonons or spin–orbit coupling", "program": "dft", "known_error": "We have no test on such magnets, and in our tests on four magnetic dioxides of actinides HSE06 missed the measured gap by 0.3 eV on average."}, "notes": ["Whether the gap is direct is judged in the zone of the magnetic cell, which is twice as large as the crystal's primitive cell and folds its bands.", "Spin–orbit coupling, which is left out, splits a partly filled f shell, and may change this gap markedly.", "The remaining notes are on the crystal's structure and ground state.", "A partly filled 5f shell has several states in r²SCAN, and a calculation can end in one that is up to 0.1 eV per atom above the lowest, with another gap and another ranking of the magnetic orders.", "r²SCAN puts the filled 5f levels of plutonium too high and the empty ones too low, so the real gap may be much wider than r²SCAN's, as it was by 1.5 to 2 eV in our tests of three dioxides.", "r²SCAN+rVV10 can choose the wrong magnetic order, or give one to a crystal that really has none."], "caution": "The crystal's structure or ground state is in some doubt; see the notes after the results.", "values": {"band_gap_eV": 2.15, "gap_type": "indirect", "least_direct_gap_eV": 2.22, "band_gap_with_spin_orbit_eV": null}, "structure": {"cell": {"a": 6.986, "b": 4.451, "c": 7.347, "beta": 92.67}, "sites": [["Ag", "1a", 0, 0, 0], ["Pu", "1f", 0, 0.5, 0.5], ["I", "2m", 0.2673, 0, 0.6663], ["I", "2n", 0.246, 0.5, 0.1654]], "relaxed_in": "r²SCAN+rVV10", "starting_structure": "a calculated one from the Alexandria database"}, "ground_state": {"method": "r²SCAN+rVV10", "program": "dft", "energy_above_hull_meV_per_atom": 26, "band_gap_eV": 0.75, "band_gap_with_spin_orbit_eV": 0.78, "magnetic_order": "antiferromagnetic"}, "notes_on_the_results": {"notes": ["HSE06 with spin–orbit coupling isn't set up here for magnets. The change that the coupling makes in r²SCAN+rVV10 would leave a gap of 2.18 eV, but what it does to this partly filled shell there needn't hold in HSE06.", "The remaining notes are on the crystal's structure and ground state.", "The ground state's moments on plutonium are the spins alone, without the orbital moments that spin–orbit coupling brings. The real moments on plutonium, and their order, may be quite different, or they may vanish."]}, "run_times": {"this_property": ["HSE06 single point with band energies, 2 runs (12 atoms, 18 k-points, bands at 5 k-points, spin-polarised): 20 min each on 16 vCPUs (Intel Xeon).", "PBEsol+U single point, 2 runs (12 atoms, 9 k-points, spin-polarised): 29 s to 4.6 min each on 4 vCPUs (Intel Xeon).", "PBEsol+U search for the lowest filling of the orbitals (12 atoms, 9 k-points, spin-polarised, light settings): 6.2 min on 4 vCPUs (Intel Xeon).", "Together these used 11 vCPU-hours."]}}